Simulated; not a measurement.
{"formula": "Fe(CO3)(O2)", "space_group": "P1", "property": "band gap and magnetic moments under pressure", "method": {"name": "r²SCAN+U+rVV10 (U = 2.5 eV on Fe), from cells of slightly less and more volume with the shape and atoms relaxed, at 0 K", "program": "dft", "known_error": "In our tests of r²SCAN on nine mostly stiff crystals without moments, the gap's dE/d ln V was on average 1.0 eV from the measured one and its dE/dP 7 meV per GPa, though a soft crystal's error per GPa can be many times that, and those tests say nothing of a magnet's slopes."}, "notes": ["The remaining notes are on the crystal's structure and ground state.", "In our tests on oxides, the gap in r²SCAN with a U missed measured ones by 0.5 eV on average, and was about as often too wide as too narrow.", "r²SCAN+U+rVV10 can choose the wrong magnetic order, or give one to a crystal that really has none."], "caution": "Some of these results are doubtful; see the notes after them.", "structure": {"cell": {"a": 3.808, "b": 4.425, "c": 4.564, "alpha": 82.5, "beta": 78.27, "gamma": 88.47}, "sites": [["Fe", "1a", 0, 0, 0], ["C", "1a", 0.4916, 0.4894, 0.0027], ["O", "1a", 0.0568, -0.0061, 0.5478], ["O", "1a", 0.2974, 0.3828, 0.8462], ["O", "1a", 0.4948, 0.7866, 1.0041], ["O", "1a", 0.681, 0.3273, 0.1605], ["O", "1a", 0.8998, 0.7897, 0.4408]], "relaxed_in": "r²SCAN+U+rVV10 (U = 2.5 eV on Fe)", "starting_structure": "a calculated one from the Alexandria database"}, "values": {"gap_slope_with_pressure_meV_per_GPa": 11.2, "gap_slope_with_log_volume_eV": -0.65, "least_direct_gap_slope_with_log_volume_eV": -0.97, "log_moment_slope_with_log_volume": 0.03, "hydrostatic_bulk_modulus_GPa": 58.2}, "ground_state": {"method": "r²SCAN+U+rVV10", "program": "dft", "energy_above_hull_meV_per_atom": 165, "band_gap_eV": 1.55, "magnetic_order": "antiferromagnetic"}, "notes_on_the_results": {"notes": ["With 2% less and more volume (steps of 0.02 in ln V), and the shape and atoms relaxed, in the same magnetic order, the pressure changes by +1.22 and −1.11 GPa, which is a bulk modulus of 58.2 GPa. Each 1% of volume changes a by 0.25%, b by 0.16% and c by 0.54%, and the angles too.", "The r²SCAN+U+rVV10 gap changes by +13 meV when squeezed and by −13 meV when stretched, so dE/d ln V is −0.65 eV and dE/dP is 11.2 meV per GPa.", "The least direct gap changes by +20 meV when squeezed and by −19 meV when stretched, so its dE/d ln V is −0.97 eV and its dE/dP is 16.7 meV per GPa.", "The integral of the spin density's size, which is 0.80 μB per atom, changes by −0.05% when squeezed and by +0.07% when stretched, so d ln m/d ln V is 0.03.", "A slope of under 1 eV in the volume is within the method's error, so even its sign is unsure.", "The remaining notes are on the crystal's structure and ground state.", "The crystal's relaxation moved far from the starting structure.", "The crystal's strongest bonds, judged by their lengths, formed layers before its relaxation, and now form a three-dimensional network."]}, "run_times": {"this_property": ["r²SCAN+U+rVV10 relaxation in a fixed cell, 11 runs (14 atoms, 280 k-points, spin-polarised): from 40 s (3 steps) to 94 s (6 steps) on 16 vCPUs (AMD EPYC), summing to 12 min.", "r²SCAN+U+rVV10 single point with band energies, 3 runs (14 atoms, 280 k-points, bands at 115 k-points, spin-polarised): 22 to 36 s each on 16 vCPUs (AMD EPYC), summing to 87 s.", "Together these used 3.7 vCPU-hours."]}}